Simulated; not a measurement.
{"title": "Diffusion of Ag through Zr, as an interstitial", "series": ["Ag in elemental metals, between the sites", "Guests in Zr, between the sites"], "method": "Plane-wave PAW DFT in our DFT code, in a neutral periodic cell of the ideal crystal, of fixed size, at 0 K, with no zero-point energy or spin–orbit coupling. The learned potential PET-MAD-S 1.6 proposed starting structures, and gives none of the values. r²SCAN relaxed them with quicker settings: a 2×2×2 k-mesh, a smearing of 0.2 eV, coarser grids, larger cores for a host's late metals, and plane waves that fade out around 390 eV. r²SCAN's energies are single points at those structures, on a 5×5×4 mesh (interpolated from a coarser one) with that cutoff at 450 eV and a search for lower electronic and magnetic states, and are extrapolated from a smearing of 0.1 eV to none. PBEsol, RPBE and optB86b-vdW gave single points on the coarse mesh, with spin only where r²SCAN has moments and with those structures stretched to each one's own lattice, and take r²SCAN's correction for the mesh.", "search": "The potential found 6 forms and tried 36 paths between them. r²SCAN then made 14 relaxations, screened the saddles that could matter by single points, and made 26 climbing-image elastic bands, from bent starts. No saddle's vibrations were calculated. The search lets the guest push out a host atom that stays near, but adds no other defect to the ideal crystal. This is diffusion through the perfect lattice, while in a real film grain boundaries are often much faster.", "definitions": "The migration barrier is the highest saddle of the lowest path found on which the guest can travel without end, over the defect's lowest form. The highest saddle over the guest's own element is the solution energy plus the barrier. The guest comes from face-centred cubic Ag. A relaxation volume is by how much the defect would swell the crystal at a fixed shape (which the bulk modulus also assumes), and directions are on the conventional cell's three axes.", "known_errors": "Against measurements, the main method's activation energies, by the lower of both routes, were 24% off on average (0.28 eV, and at worst 56% too low, for Ni in Zr) for 5 fast diffusers in Ti and Zr. Differences between guests in one host were off by 0.26 eV, which is 26% of their mean size, and 6 of the 6 over 0.3 eV had the right sign. That misses our mark for the values. The barrier wasn't checked apart from the other terms. In tests, a final mesh 1.6 times as dense moved 9 barriers by 0.01 eV on average (0.4% of their size, and 0.03 eV at most), and 21 vacancies' formation energies by 0.03 eV on average (1.4% of their size, and 0.13 eV at most). Cells of twice the size moved 14 barriers by 0.09 eV on average (3.0% of their size, and 0.39 eV at most), and 12 vacancies' formation energies by 0.07 eV on average (2.3% of their size, and 0.29 eV at most). VASP in our DFT code's place moved 7 barriers by 0.01 eV on average (0.3% of their size, and 0.02 eV at most), and 4 vacancies' formation energies by 0.01 eV on average (0.3% of their size, and 0.02 eV at most). The search can miss a lower path or form. Of 53 routes that a test searched again, twice as hard and with other potentials, 4 ended with a saddle or a resting form over 0.1 eV lower, and 2 with one that much higher, by up to 23% of the barrier. ", "host": {"name": "Zr", "structure": "hexagonal close-packed", "space_group": "P6_3/mmc (194)", "r²SCAN lattice constants, Å": [3.245, 3.245, 5.155], "r²SCAN bulk modulus, GPa": 95, "supercell": "96 sites, at least 12.98 Å from their images"}, "values": {"migration barrier, eV": {"r²SCAN": 0.31, "PBEsol": 0.25, "RPBE": 0.21, "optB86b-vdW": 0.22}, "solution energy, eV": {"r²SCAN": 2.39, "PBEsol": 2.31, "RPBE": 2.47, "optB86b-vdW": 2.39}, "highest saddle over the guest's own element, eV": {"r²SCAN": 2.71, "PBEsol": 2.56, "RPBE": 2.68, "optB86b-vdW": 2.61}, "highest saddle over the guest on a host's site, eV": {"r²SCAN": 2.45, "PBEsol": 2.5, "RPBE": 2.52, "optB86b-vdW": 2.53}, "directions": "That barrier is for travel along [0 0 1] or any equivalent.", "migration barrier in all three dimensions, eV": {"r²SCAN": 0.33, "PBEsol": 0.26, "RPBE": 0.22, "optB86b-vdW": 0.23}, "agreement": "r²SCAN, PBEsol, RPBE and optB86b-vdW put the migration barrier from 0.21 to 0.31 eV, a spread of 32% of r²SCAN's value."}, "rates": {"about": "Each is log₁₀ of a rate in s⁻¹, as ν exp(−E/kT) with that functional's energy. ν is 1.1 THz, the frequency in a sine-shaped well of the limiting hop's r²SCAN height, length and mass. That leaves out the entropy and the number of equivalent hops, which can add two or more decades, and an error of 0.1 eV is 0.75 decades at 400 °C. Where the barrier is under a few kT, this law doesn't hold.", "one interstitial's passages over the highest saddle": {"100 °C": {"r²SCAN": 7.8, "PBEsol": 8.6, "RPBE": 9.2, "optB86b-vdW": 9.0}, "400 °C": {"r²SCAN": 9.7, "PBEsol": 10.1, "RPBE": 10.5, "optB86b-vdW": 10.4}, "800 °C": {"r²SCAN": 10.6, "PBEsol": 10.9, "RPBE": 11.1, "optB86b-vdW": 11.0}}}, "the lowest form, in r²SCAN": {"form": "The guest lies off the sites, 0.79 Å from the nearest. Empty or shared site: Zr (0.8 Å from the guest). An atom of Zr (2.6 Å from the guest) lies off the sites, 2.48 Å from an atom of Zr.", "guest's nearest atoms' distances, Å": {"Zr": [2.56, 2.76, 2.76, 2.78, 2.85, 3.23, 3.24]}, "guest's moment, μB": 0.0, "relaxation volume, Å³": 20.4, "atoms around the guest (x y z from it, Å)": "Zr -2.22 1.28 -0.11; Zr 2.72 0.45 -0.08; Zr 0.97 -2.58 -0.08; Zr 0.97 -0.56 2.55; Zr 0.94 -0.54 -2.64; Zr 0.94 3.10 -0.09; Zr -2.21 -2.36 -0.09; Zr -0.67 2.27 2.51; Zr -2.30 -0.56 2.51"}, "the highest saddle, in r²SCAN": {"on a hop in which": "the guest moves 2.43 Å, an atom of Zr moves 1.74 Å and an atom of Zr moves 1.74 Å", "guest's nearest atoms' distances, Å": {"Zr": [2.57, 2.59, 2.69, 2.69, 2.88, 2.91, 3.18, 3.19]}, "guest's moment, μB": 0.0, "relaxation volume, Å³": 23.4, "atoms around the guest (x y z from it, Å)": "Zr -1.19 -1.38 -1.81; Zr -1.17 1.37 1.86; Zr 0.88 2.07 -1.47; Zr 0.87 -2.01 1.56; Zr 2.40 -0.90 -1.32; Zr 2.38 0.95 1.38; Zr -2.41 1.77 -1.08; Zr -2.41 -1.73 1.16"}, "path": {"about": "Energies here are r²SCAN's with the quicker settings, over form A, which is the lowest with the final ones. These hops can be repeated without end, and each round advances the guest by 2.58 Å along [0 0 1] on average.", "forms": {"A": {"energy, eV": 0.0, "form": "The guest lies off the sites, 0.79 Å from the nearest. Empty or shared site: Zr (0.8 Å from the guest). An atom of Zr (2.6 Å from the guest) lies off the sites, 2.48 Å from an atom of Zr."}}, "hops": [{"from": "A", "to": "A", "in which": "the guest moves 2.43 Å, an atom of Zr moves 1.74 Å and an atom of Zr moves 1.74 Å", "top, eV": 0.3}]}, "run_times": ["r²SCAN relaxation of the perfect supercell, in our DFT code (96 atoms): 91 s on 16 vCPUs (AMD EPYC).", "r²SCAN single points at the full cutoff, on the fine mesh with a search for lower electronic states, and on the coarse mesh, in our DFT code, 4 runs (96 to 97 atoms): 688 to 891 s each on 16 vCPUs (AMD EPYC).", "single points in PBEsol, RPBE, optB86b-vdW, in our DFT code, 2 runs (96 to 97 atoms): 165 to 901 s each on 8 vCPUs (AMD EPYC).", "relaxations of a reference crystal or molecule in each functional, in our DFT code, 4 runs (1 to 2 atoms): 7 to 16 s each on 8 vCPUs (AMD EPYC, Intel Xeon).", "a search for forms and paths with the learned potential PET-MAD-S 1.6, which only proposes structures (97 atoms): 429 s on 8 vCPUs (AMD EPYC).", "a stretch of the search for the lowest path, which is many r²SCAN relaxations and elastic bands, in our DFT code, 8 runs (97 atoms): 731 to 5,801 s each on 16 vCPUs (AMD EPYC, Intel Xeon)."]}